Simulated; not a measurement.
{"formula": "CH10BN3", "space_group": "I4_1/amd", "property": "relaxed structure and formation energy", "method": {"name": "r²SCAN+rVV10", "program": "dft", "known_error": "On molecular and organic crystals with hydrogen in our tests, none with a Hubbard U, it put 14 formation energies 0.1 eV per atom below their measured enthalpies, and made volumes 5% too small, on average. Its competing phases and elements may have used any of our builds. Put on one zero, their energies agreed within 0.13 meV per atom in nine of ten, but about one magnetic run in fifty ended in another state."}, "notes": ["The hull is built from a list of measured and predicted phases of these elements, in the same method. Most of those were relaxed by a learned potential and then loosely by DFT, which in a few left the potential's cell as it was.", "The formation energy leaves out zero-point energy, which matters with so much hydrogen, and in our tests those of compounds rich in N–H bonds lay 0.06 to 0.19 eV per atom below their measured enthalpies.", "The cohesive energy is relative to free atoms, and not to free molecules.", "An organic compound can lie far above the hull and still keep, since its bonds change only over high barriers.", "The groups are judged by their atoms' distances, and leave out bonds to metals.", "A label such as H1 counts that element's sites, in the structure's order.", "The formation energy is relative to graphite, H₂ molecules, α-rhombohedral B and N₂ molecules.", "Our list of phases has no other structure of this formula, so none was compared.", "In a crystal of molecules, the gap in r²SCAN+rVV10 was typically 35 to 45% narrower than by G₀W₀ in our tests."], "structure": {"origin_choice": 2, "cell": {"a": 6.504, "c": 23.873}, "sites": [["C", "8e", 0, 0.25, 0.0038], ["H", "16h", 0, 0.0603, 0.2597], ["H", "16h", 0, 0.0726, 0.6762], ["H", "16h", 0, 0.0986, 0.1363], ["H", "16h", 0, 0.1143, 0.8229], ["H", "16h", 0, 0.0946, 0.5542], ["B", "8e", 0, 0.25, 0.1669], ["N", "8e", 0, 0.25, 0.8018], ["N", "16h", 0, 0.0726, 0.7185]], "relaxed_in": "r²SCAN+rVV10", "before_relaxation": {"source": "a measured one from the Crystallography Open Database", "space_group": "I4_1/amd", "origin_choice": 2, "cell": {"a": 6.743, "c": 24.195}, "sites": [["C", "8e", 0, 0.25, 0.0086], ["H", "16h", 0, 0.0289, 0.2679], ["H", "16h", 0, 0.0815, 0.6788], ["H", "16h", 0, 0.118, 0.1459], ["H", "16h", 0, 0.141, 0.8087], ["H", "16h", 0, 0.156, 0.5412], ["B", "8e", 0, 0.25, 0.1702], ["N", "8e", 0, 0.25, 0.7953], ["N", "16h", 0, 0.0815, 0.7143]]}}, "values": {"formation_energy_eV_per_atom": -0.217, "energy_above_hull_meV_per_atom": 251, "cohesive_energy_eV_per_atom": 3.67, "band_gap_eV": 5.75, "gap_is_direct": false, "least_direct_gap_eV": 5.79, "density_g_per_cm3": 0.99, "volume_Å3_per_atom": 8.41, "magnetic_order": "none", "covalent_groups_of_non_metals_per_formula_unit": {"CH6N3": 1, "BH4": 1}, "dimensions_of_bonding": 0, "is_polar": false, "nearest_neighbours_Å": {"H–N": 1.01, "H–B": 1.22, "C–N": 1.33}, "neighbours": {"C": "3 N at 1.33 Å", "H1, H2 and H4": "1 N at 1.01 to 1.02 Å", "H3 and H5": "1 B at 1.22 to 1.23 Å", "B": "4 H (2 at 1.22 and 2 at 1.23 Å)", "N1 and N2": "2 H at 1.01 to 1.02 Å (121° apart) and 1 C at 1.33 Å"}, "lowest_mixture_of_other_formulas": [{"formula": "NH3", "space_group": "P2_13", "share_of_atoms": 0.533, "formation_energy_eV_per_atom": -0.365, "structure_is_from": "the Materials Project"}, {"formula": "CH4", "space_group": "I-43m", "share_of_atoms": 0.333, "formation_energy_eV_per_atom": -0.258, "structure_is_from": "the Materials Project"}, {"formula": "BN", "space_group": "P6_3/mmc", "share_of_atoms": 0.133, "formation_energy_eV_per_atom": -1.409, "structure_is_from": "the Materials Project"}], "energy_above_that_mixture_meV_per_atom": 251}, "measured": ["The calculation began from the structure of COD 7104455 (Groshens and Hollins, Chemical Communications, 2009, doi:10.1039/b900376b).", "Measured: volume 9.17 Å³/atom (296 K, diffraction)."], "notes_on_the_results": {"notes": ["DFT reaches this structure both by itself and after a learned potential has taken the relaxation's first steps. No distortion of lower symmetry was looked for, except any that an order of spins or orbitals brings, so the crystal may be unstable against one.", "Its volume ends 8% smaller than in the measured structure from which it began. The calculation leaves out thermal and zero-point expansion.", "The strongest bonds, judged by their lengths, form separate CH₆N₃ and BH₄ groups, and the shortest contact between those is H–H at 1.69 Å. Between atoms other than H it is C–C at 3.26 Å.", "The relaxed crystal is itself among the listed phases, and the Materials Project or the COD lists a sample in its space group.", "No moments survive from a start with parallel spins.", "The band gap is indirect, from the zone-boundary point k = (0, 0, 1) to the zone-boundary point k = (0.5, 0, 0.5). The least direct gap lies at the zone-boundary point k = (0.5, 0, 0.5). Here k is in the reciprocal axes of the conventional cell."]}, "run_times": {"relaxation_and_ground_state": ["The learned potential PET-MAD, first guess at the structure, which DFT may not use (60 atoms): 37 s on 4 vCPUs (AMD EPYC).", "r²SCAN+rVV10 single point, 2 runs (60 atoms, 25 k-points, spin-polarised): 8 s each on 16 vCPUs (AMD EPYC).", "r²SCAN+rVV10 relaxation, 3 runs (60 atoms): from 10 s (72 k-points, 2 steps) to 14 s (25 k-points, 10 steps) on 16 vCPUs (AMD EPYC), summing to 35 s.", "r²SCAN+rVV10 single point with band energies, 3 runs (60 atoms, 25 k-points): from 7 s (bands at 18 k-points) to 9 s (bands at 26 k-points) on 16 vCPUs (AMD EPYC), summing to 23 s.", "Together these used 22 vCPU-minutes."]}}